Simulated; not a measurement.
{"formula": "BaZn2F6", "space_group": "C2/m", "property": "spin–orbit splittings at the band edges", "method": {"name": "r²SCAN with spin–orbit coupling", "program": "dft", "known_error": "In our tests on 11 semiconductors with no atom heavier than tellurium, r²SCAN's split-off energies were typically 5% under the measured ones (in Carrier and Wei, arXiv:cond-mat/0403409), while its gaps are usually too narrow, and its spin splittings have had only one test against measurement (Sakano et al., arXiv:1205.3005)."}, "notes": ["The bands, and so the gap, were made self-consistent with spin–orbit coupling, with no atom moved.", "The crystal has an inversion, which with time reversal keeps every level twofold, so no band's spins are split.", "Coordinates of k are in the reciprocal axes of the conventional cell.", "The remaining notes are on the crystal's structure and ground state.", "The gap of a halide in r²SCAN is typically 25 to 35% too narrow, by our tests."], "caution": "The crystal's structure or ground state is in some doubt; see the notes after the results.", "values": {"r²SCAN_gap_without_the_coupling_eV": 5.21, "r²SCAN_gap_with_the_coupling_eV": 5.2, "valence_top_at": "zone-boundary point k = (0.5, 0.5, −0.5)", "conduction_bottom_at": "Γ", "valence_spin_splitting_meV": 0, "valence_spin_splitting_coefficient_α_eV_Å": 0, "conduction_spin_splitting_meV": 0, "conduction_spin_splitting_coefficient_α_eV_Å": 0}, "structure": {"cell": {"a": 10.124, "b": 4.143, "c": 7.699, "beta": 117.62}, "sites": [["Ba", "2a", 0, 0, 0], ["Zn", "4i", 0.1722, 0, 0.5839], ["F", "4i", 0.0152, 0, 0.6737], ["F", "4i", 0.2901, 0, 0.4247], ["F", "4i", 0.3289, 0, 0.8571]], "relaxed_in": "r²SCAN", "starting_structure": "a calculated one from the Alexandria database"}, "ground_state": {"method": "r²SCAN", "program": "dft", "energy_above_hull_meV_per_atom": 52, "magnetic_order": "none"}, "notes_on_the_results": {"notes": ["Without the coupling, neither edge is a threefold level that lies clear of the other bands, so no split-off energy is given.", "The remaining notes are on the crystal's structure and ground state.", "Another structure of this formula, one from Alexandria in space group P-31m, lies 28 meV per atom below the crystal."]}, "run_times": {"this_property": ["r²SCAN+SOC single point with band energies (9 atoms, 72 k-points, with a search for the band edges over many further k-points): 10 s on 16 vCPUs (AMD EPYC)."]}}